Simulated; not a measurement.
{"formula": "Li2O", "space_group": "Fm-3m", "property": "an insulator's optical gap, which is its quasiparticle gap less the exciton's binding", "method": {"name": "G₀W₀ with the Bethe–Salpeter equation, starting from the crystal as relaxed in r²SCAN", "program": "dft", "as_run": ["Optical gap by G₀W₀ and the Bethe–Salpeter equation, in the DFT code, from r²SCAN's states on its structure from r²SCAN. Spin–orbit coupling, phonons and the ions' screening are left out."], "by_quantity": ["optical gap: G₀W₀ and the Bethe–Salpeter equation, for the lowest exciton, which may be dark or indirect; estimated for the indirect exciton, with the direct one at 7.71 eV"], "in_general": "The lowest singlet exciton's binding energy is taken off G₀W₀'s gap from r²SCAN, which copper can make 1 eV too low. Spin–orbit coupling, phonons and the ions' screening are left out. The result missed 45 measured optical gaps above 3 eV by 0.4 eV on average, against HSE06's 0.8. It was 0.3 eV too high in d⁰ and f⁰ oxides under 5 eV, probably partly because our basis is incomplete, and averaged 0.3 too low above 5 eV. The DFT code calculates the quasiparticle levels and solves the equation. Our own scripts extrapolate both in k-points and basis, subtract the binding from the gap, and use the Wannier–Mott formula for an exciton that is too wide.", "caveats": ["No parameter was fitted to measurement, but r²SCAN is G₀W₀'s usual start here because it came nearest to measured gaps in tests, which may have included this crystal."]}, "notes": ["Optical gap by G₀W₀ and the Bethe–Salpeter equation, in the DFT code, from r²SCAN's states on its structure from r²SCAN. Spin–orbit coupling, phonons and the ions' screening are left out."], "structure": {"cell": {"a": 4.573}, "sites": [["Li", "8c", 0.25, 0.25, 0.25], ["O", "4a", 0, 0, 0]], "relaxed_in": "r²SCAN", "starting_structure": "a measured one from the Crystallography Open Database"}, "values": {"optical_gap_by_G₀W₀_and_the_Bethe–Salpeter_equation_in_eV": "7.19 (estimated for the indirect exciton, with the direct one at 7.71 eV)", "energy_of_the_lowest_direct_exciton_by_G₀W₀_and_the_Bethe–Salpeter_equation_in_eV": 7.71, "excess_of_the_least_direct_gap_over_the_band_gap_by_G₀W₀_before_the_exciton_in_eV": 0.52, "binding_energy_of_the_exciton_that_the_optical_gap_counts_in_eV": 1.01, "band_gap_by_G₀W₀_before_the_exciton_in_eV": 8.2, "is_found_to_have_a_dark_or_weak_lowest_exciton_with_no_bright_line_within_0.4_eV_(counted_as_no_if_its_brightness_isn't_calculated)": false}, "notes_on_the_results": {"notes": ["Band gap by G₀W₀: 8.20 eV, indirect, from Γ to X. The least direct gap is 8.72 eV, at Γ.", "On r²SCAN's bands, all moved by one shift, the equation binds the lowest singlet exciton by 1.12 eV below the least direct gap, with an electronic permittivity of 2.50 in the random-phase approximation, after numerical corrections to the 1.09 and 1.07 eV that meshes of 343 and 729 k-points give. On G₀W₀'s own levels, by a run on a coarse mesh, that becomes 1.01 eV.", "The lowest singlet (3 states alike) is bright.", "Optical gap: 7.19 eV, with a numerical error of about 0.08 eV. That is an estimate of the indirect exciton's energy. Only the direct exciton is calculated, which lies at 7.71 eV, and the indirect one is taken to be bound as strongly. A compact exciton gains less from an indirect gap, so the real edge may lie somewhat higher. Light makes an indirect exciton only with a phonon, so absorption begins weakly."], "on_the_method": {"caveats": ["Optical gap: 7.19 eV, with a numerical error of about 0.08 eV. That is an estimate of the indirect exciton's energy."], "uncertainty_of_the_calculation": {"optical gap": "0.08 eV"}}}, "run_times": {"this_calculation": ["G₀W₀@r²SCAN quasiparticle energies with their ground state, 6 runs (3 atoms): from 3 s (16 k-points, 60 bands, 100 eV screening cutoff) to 89 s (8×8×8 k-mesh, 60 bands, 100 eV screening cutoff) on 4 vCPUs (Intel Xeon), summing to 3.1 min.", "r²SCAN single point with band energies, 3 runs (3 atoms): from 2 s (7×7×7 k-mesh, bands at 25 k-points) to 3 s (12×12×12 k-mesh, bands at 29 k-points) on 4 vCPUs (Intel Xeon), summing to 8 s.", "r²SCAN DFPT permittivity and Born charges with their ground state (3 atoms, 8×8×8 k-mesh): 5 s on 4 vCPUs (Intel Xeon).", "BSE@r²SCAN singlet and triplet excitons with their ground state and RPA screening, 5 runs (3 atoms): from 2 s (6×6×6 k-mesh, 3 valence and 1 conduction band, 19 empty bands in the screening, 50 eV screening cutoff) to 11 s (9×9×9 k-mesh, 3 valence and 1 conduction band, 19 empty bands in the screening, 50 eV screening cutoff) on 16 vCPUs, summing to 24 s.", "BSE@G₀W₀@r²SCAN singlet exciton with its quasiparticle energies and ground state (3 atoms, 7×7×7 k-mesh, 3 valence and 1 conduction band, 54 empty bands in the screening, 100 eV screening cutoff): 7 s on 16 vCPUs (AMD EPYC).", "Together these used 22 vCPU-minutes."]}}